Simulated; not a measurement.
{"material": "amorphous Ge₁₉In₁₃Se₆₈", "family": "infrared chalcogenide glasses", "design": {"base": "Se", "second": "In", "second_percent": 13, "third": "Ge", "third_percent": 19, "fourth": null, "fourth_percent": 0}, "nominal_atomic_percent": {"Ge": 19.0, "In": 13.0, "Se": 68.0}, "method": "One cell of this glass, which learned potentials quenched from the melt and DFT then relaxed. One cell's values scatter about the glass's. The melts were cooled under a load, which was chosen to bring six trial glasses near their measured densities. So fast a quench leaves more disorder than a real glass has, and the composition may really crystallise or unmix. VASP then calculated the cells in r²SCAN+rVV10 at one k-point, without spin. A cell counts as relaxed if no force is over 0.15 eV/Å. A learned potential proposes how the ions follow a strain or a field, and directions in which it slides are pinned. That can leave one cell's modulus a fifth too high. The moduli are Voigt's averages, an upper bound. Neighbours are counted within 0.4 Å of the sum of their covalent radii but not across four-membered rings, and their means are over the atoms. The mean bond length averages each kind of bond's median. The formation energy is from the elements' crystals and molecules, whose runs had their own cutoff and k-meshes, with no correction. The electrons' responses are plain r²SCAN's. The spectrum is of independent electrons on a finer mesh, with the empty bands raised by HSE06's shift. Tauc's line is fitted where α is 100,000 to 400,000 per cm. The index is at 1550 nm, from that spectrum alone. The index leaves out the defects' absorption, below the Tauc gap or under 0.25 eV in r²SCAN. A nearly gapless cell's index can be a fifth from the others'.", "check_against_measurements": {"summary": "Against measurements on chalcogenide films and glasses, this method's mean error, and its root-mean-square error in a change, were: density 3% low and 4% (32 cases, and 1 with no value); Young's modulus 14% low and 20% (32 cases); index 7% high and 11% (18 cases); dielectric constant κ 4% high and 24% (8 cases, and 2 with no value); Tauc gap 22% low and 29% (27 cases). Over amorphous materials of all sorts, they were 1% high and 2% for 50 bond lengths, and 1% high and 13% for 53 coordination numbers. Between like materials the Tauc gap did no better than predicting no change. There were too few cases to judge dielectric constant κ. No formation energy or thermal conductivity was compared.", "properties": {"density": {"bar": "met", "least_change_taken_as_resolved": "10%"}, "Young's modulus": {"bar": "missed, with an error in a change of 20%, against a bar of 13% and 44% for predicting no change", "least_change_taken_as_resolved": "22%"}, "refractive index": {"bar": "missed, with an error in a change of 11%, against a bar of 3.5% and 22% for predicting no change", "least_change_taken_as_resolved": "13%"}, "mean bond length": {"bar": "missed, with an error in a change of 2.7% among films, against a bar of 2% and 22% for predicting no change", "least_change_taken_as_resolved": "4%"}, "mean coordination number": {"bar": "missed, with an error in a change of 13% (15% among films), against a bar of 10% and 69% for predicting no change", "least_change_taken_as_resolved": "17%"}}, "failed": {"Tauc gap, between like materials": "an error in a change of 29%, against a bar of 9% and 24% for predicting no change"}}, "atoms_in_the_cell": {"Ge": 19, "In": 12, "Se": 67}, "density_g_per_cm3": 4.547, "youngs_modulus_gpa": 17.804, "mean_coordination": 2.816, "mean_bond_length_angstrom": 2.475, "formation_energy_ev_per_atom": -0.279, "bulk_modulus_gpa": 13.55, "shear_modulus_gpa": 6.949, "failures": [], "structure_from_the_learned_potential": {"cubic_cell_side_angstrom": 14.311, "positions_angstrom": {"Ge": [[2.426, 3.355, 13.723], [5.906, 10.406, 11.869], [3.84, 12.476, 14.292], [12.682, 6.409, 2.701], [10.148, 5.943, 1.02], [0.239, 13.056, 12.702], [13.818, 3.75, 11.5], [4.787, 1.668, 0.463], [1.156, 6.5, 0.622], [6.788, 4.704, 12.332], [7.857, 7.246, 3.346], [5.774, 3.033, 5.838], [9.492, 12.288, 2.353], [2.414, 11.672, 6.263], [11.332, 2.902, 8.755], [13.604, 6.188, 6.144], [9.338, 10.93, 13.239], [8.654, 10.455, 4.65], [2.054, 9.708, 1.347]], "In": [[10.112, 4.822, 11.562], [13.796, 10.732, 9.19], [5.64, 8.91, 5.998], [6.845, 2.854, 9.443], [9.51, 9.428, 9.621], [4.889, 14.211, 7.288], [0.443, 12.431, 3.81], [8.049, 13.231, 10.046], [14.069, 6.575, 9.756], [6.432, 7.129, 9.807], [2.434, 7.885, 7.465], [11.795, 13.273, 11.09]], "Se": [[12.414, 1.433, 3.174], [12.551, 7.376, 7.851], [8.206, 7.286, 0.998], [2.866, 13.101, 4.483], [3.05, 9.49, 5.483], [6.79, 2.813, 0.964], [13.355, 7.822, 4.428], [13.174, 14.241, 4.788], [14.204, 4.847, 1.753], [6.834, 13.803, 5.641], [1.059, 4.313, 9.854], [10.394, 9.211, 12.047], [1.543, 5.654, 6.53], [2.4, 7.578, 2.312], [7.696, 4.937, 3.98], [8.19, 6.596, 12.075], [3.5, 12.243, 8.237], [10.792, 11.064, 0.776], [14.248, 8.203, 13.727], [4.182, 12.075, 11.973], [7.46, 11.129, 2.711], [7.524, 3.886, 7.215], [8.464, 7.544, 8.299], [11.318, 10.721, 8.298], [10.405, 4.017, 14.065], [0.224, 2.564, 13.408], [1.279, 14.054, 10.788], [11.799, 7.67, 0.915], [2.97, 2.681, 1.63], [4.845, 8.376, 11.463], [13.224, 2.727, 7.29], [9.586, 8.28, 4.589], [5.958, 0.405, 9.757], [7.313, 10.79, 6.572], [12.727, 5.848, 11.937], [9.309, 0.239, 1.575], [1.945, 9.38, 13.315], [5.473, 13.821, 1.034], [4.011, 2.009, 12.552], [10.082, 1.38, 3.448], [3.878, 2.273, 6.979], [4.903, 6.994, 7.561], [12.065, 2.161, 10.889], [8.092, 2.794, 11.766], [9.314, 13.186, 12.355], [1.33, 8.804, 9.685], [10.248, 4.945, 8.942], [5.23, 4.797, 10.524], [5.801, 4.769, 0.182], [1.709, 13.491, 0.218], [12.652, 14.213, 13.412], [5.764, 8.235, 3.505], [2.591, 5.658, 13.221], [10.738, 5.099, 3.191], [6.529, 1.398, 4.285], [4.143, 10.748, 1.572], [14.284, 10.604, 2.078], [7.119, 10.422, 13.912], [10.295, 13.549, 8.652], [9.531, 1.47, 8.092], [13.926, 13.491, 9.261], [12.502, 4.101, 5.556], [7.087, 10.822, 9.799], [10.455, 12.012, 4.514], [13.322, 11.087, 11.925], [5.344, 4.771, 4.275], [0.098, 11.266, 6.397]]}}, "structure_relaxed_by_dft": {"cubic_cell_side_angstrom": 14.325, "positions_angstrom": {"Ge": [[2.494, 3.331, 13.741], [5.855, 10.322, 11.889], [3.843, 12.443, 0.011], [12.75, 6.426, 2.683], [10.181, 5.955, 1.0], [0.239, 13.06, 12.697], [13.82, 3.799, 11.52], [4.88, 1.62, 0.454], [1.212, 6.471, 0.604], [6.79, 4.675, 12.311], [7.936, 7.284, 3.359], [5.839, 3.081, 5.926], [9.432, 12.347, 2.315], [2.379, 11.679, 6.264], [11.324, 2.908, 8.816], [13.558, 6.276, 6.175], [9.31, 10.866, 13.224], [8.711, 10.496, 4.647], [2.024, 9.741, 1.414]], "In": [[10.114, 4.8, 11.547], [13.843, 10.831, 9.16], [5.702, 8.92, 6.042], [6.878, 2.78, 9.449], [9.491, 9.369, 9.637], [4.79, 14.243, 7.308], [0.358, 12.471, 3.857], [8.059, 13.153, 10.006], [14.068, 6.664, 9.76], [6.399, 7.05, 9.787], [2.414, 7.922, 7.408], [11.79, 13.231, 11.107]], "Se": [[12.394, 1.476, 3.14], [12.529, 7.549, 7.861], [8.233, 7.295, 1.007], [2.79, 13.186, 4.527], [3.115, 9.537, 5.435], [6.91, 2.756, 0.935], [13.41, 7.867, 4.408], [13.146, 0.042, 4.807], [14.234, 4.831, 1.717], [6.579, 13.688, 5.506], [0.987, 4.359, 9.816], [10.429, 9.152, 12.057], [1.455, 5.66, 6.563], [2.365, 7.582, 2.342], [7.824, 4.966, 4.039], [8.169, 6.589, 12.037], [3.426, 12.245, 8.267], [10.724, 11.067, 0.766], [0.015, 8.14, 13.649], [4.114, 11.965, 12.017], [7.42, 11.168, 2.774], [7.534, 4.021, 7.294], [8.423, 7.503, 8.225], [11.281, 10.781, 8.371], [10.453, 4.028, 14.063], [0.28, 2.587, 13.4], [1.282, 14.127, 10.819], [11.816, 7.71, 0.926], [3.052, 2.617, 1.626], [4.804, 8.292, 11.461], [13.166, 2.774, 7.28], [9.702, 8.344, 4.532], [5.956, 0.335, 9.739], [7.433, 10.788, 6.624], [12.709, 5.901, 11.938], [9.271, 0.295, 1.554], [1.961, 9.432, 13.383], [5.563, 13.768, 0.963], [4.088, 1.993, 12.56], [10.05, 1.448, 3.423], [3.914, 2.367, 7.052], [4.865, 6.966, 7.536], [12.035, 2.196, 10.973], [8.139, 2.772, 11.762], [9.267, 13.132, 12.351], [1.356, 8.86, 9.645], [10.405, 5.047, 8.93], [5.206, 4.715, 10.51], [5.947, 4.741, 0.215], [1.712, 13.486, 0.206], [12.656, 14.186, 13.432], [5.828, 8.238, 3.536], [2.754, 5.647, 13.3], [10.811, 5.091, 3.153], [6.609, 1.425, 4.376], [4.118, 10.763, 1.668], [14.246, 10.627, 2.114], [7.103, 10.309, 13.899], [10.326, 13.516, 8.654], [9.499, 1.499, 8.203], [13.954, 13.579, 9.265], [12.28, 4.24, 5.713], [7.046, 10.738, 9.83], [10.484, 12.088, 4.445], [13.354, 11.076, 11.896], [5.473, 4.778, 4.273], [0.067, 11.176, 6.373]]}}, "run_times": ["melt and quench on a learned NEP in LAMMPS, and an anneal on PET-MAD-S 1.6, 6 runs (98 to 102 atoms): 1,202 to 1,331 s each on 4 vCPUs (AMD EPYC).", "r²SCAN+rVV10 relaxation in VASP, 6 runs (98 to 102 atoms): 440 to 2,274 s each on 16 vCPUs (AMD EPYC).", "r²SCAN response to a field in VASP, 3 runs (98 to 102 atoms): 2,129 to 4,482 s each on 16 vCPUs (AMD EPYC).", "r²SCAN+rVV10 force constants in VASP, 3 runs (98 to 102 atoms): 686 to 1,368 s each on 16 vCPUs (AMD EPYC).", "r²SCAN+rVV10 elastic constants in VASP, 6 runs (98 to 102 atoms): 685 to 1,260 s each on 16 vCPUs (AMD EPYC, Intel Xeon).", "HSE06 levels in VASP, 4 runs (98 to 102 atoms): 152 to 443 s each on 16 vCPUs (AMD EPYC, Intel Xeon).", "r²SCAN optical spectrum in VASP, 4 runs (98 to 102 atoms): 476 to 1,348 s each on 16 vCPUs (AMD EPYC).", "r²SCAN response to a field in VASP, with no result: 182 s on 16 vCPUs (AMD EPYC)."]}